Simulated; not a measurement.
{"formula": "Tl3NpSb3S8", "space_group": "R-3m", "property": "band gap", "method": {"name": "HSE06, without phonons or spin–orbit coupling", "program": "dft", "known_error": "We have no test on such magnets, and in our tests on four magnetic dioxides of actinides HSE06 missed the measured gap by 0.3 eV on average."}, "notes": ["Whether the gap is direct is judged in the zone of the magnetic cell, which is twice as large as the crystal's primitive cell and folds its bands.", "Spin–orbit coupling, which is left out, splits a partly filled f shell, and may change this gap markedly.", "The remaining notes are on the crystal's structure and ground state.", "A partly filled 5f shell has several states in r²SCAN, and a calculation can end in one that is up to 0.1 eV per atom above the lowest, with another gap and another ranking of the magnetic orders.", "The ground state's moments on neptunium are the spins alone, without the orbital moments that spin–orbit coupling brings. The real moments on neptunium, and their order, may be quite different, or they may vanish.", "r²SCAN puts the filled 5f levels of neptunium too high and the empty ones too low, so the real gap may be much wider than r²SCAN's.", "r²SCAN+rVV10 can choose the wrong magnetic order, or give one to a crystal that really has none."], "caution": "The crystal's structure or ground state is in some doubt; see the notes after the results.", "structure": {"cell": {"a": 7.982, "c": 22.105}, "sites": [["Tl", "9d", 0.5, 0, 0.5], ["Np", "3a", 0, 0, 0], ["Sb", "9e", 0.5, 0, 0], ["S", "6c", 0, 0, 0.2644], ["S", "18h", 0.1637, 0.8363, 0.0668]], "relaxed_in": "r²SCAN+rVV10", "starting_structure": "a calculated one from the Alexandria database"}, "values": {"band_gap_eV": 0.76, "gap_type": "direct", "least_direct_gap_eV": 0.76, "band_gap_with_spin_orbit_eV": null}, "ground_state": {"method": "r²SCAN+rVV10", "program": "dft", "energy_above_hull_meV_per_atom": 42, "band_gap_eV": 0.47, "band_gap_with_spin_orbit_eV": 0.34, "magnetic_order": "antiferromagnetic", "kind_of_order_is_decided_in_this_method": false}, "notes_on_the_results": {"notes": ["HSE06 with spin–orbit coupling isn't set up here for magnets. The change that the coupling makes in r²SCAN+rVV10 would leave a gap of 0.63 eV, but what it does to this partly filled shell there needn't hold in HSE06.", "The remaining notes are on the crystal's structure and ground state.", "The ground state's band edges weren't searched for again with spin–orbit coupling, so its gap with that may be too wide.", "Its orders lie further apart than couplings of spins could put them, mostly by their fillings of the 5f orbitals, so the order is in doubt."]}, "run_times": {"this_property": ["HSE06 single point with band energies, 2 runs (30 atoms, 12 k-points, bands at 5 k-points, spin-polarised): 9.5 to 15 min each on 32 vCPUs (Intel Xeon).", "PBEsol+U single point, 2 runs (30 atoms, 4 k-points, spin-polarised): 45 to 79 s each on 4 vCPUs (Intel Xeon).", "PBEsol+U search for the lowest filling of the orbitals (30 atoms, 4 k-points, spin-polarised, light settings): 8.5 min on 4 vCPUs (Intel Xeon).", "Together these used 14 vCPU-hours."]}}